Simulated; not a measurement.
{"formula": "BaSrNp2O6", "space_group": "Cmmm", "property": "refractive index and optical absorption", "method": {"name": "r²SCAN by independent particles, moved to HSE06's gap, without excitons, local fields, phonons or spin–orbit coupling", "program": "dft", "known_error": "We have no test on magnets, and in our tests on 54 other crystals with direct gaps over 1.2 eV, it missed the refractive index measured below the gap by 3% on average."}, "notes": ["Spin–orbit coupling, which is left out, splits a partly filled f shell, and may change the gap and this spectrum markedly.", "The onsets share the error of HSE06's gap. We have no test on such magnets, and in our tests on four magnetic dioxides of actinides HSE06 missed the measured gap by 0.3 eV on average.", "The remaining notes are on the crystal's structure and ground state.", "A partly filled 5f shell has several states in r²SCAN, and a calculation can end in one that is up to 0.1 eV per atom above the lowest, with another gap and another ranking of the magnetic orders.", "The ground state's moments on neptunium are the spins alone, without the orbital moments that spin–orbit coupling brings. The real moments on neptunium, and their order, may be quite different, or they may vanish.", "r²SCAN puts the filled 5f levels of neptunium too high and the empty ones too low, so the real gap may be much wider than r²SCAN's, as it was by 1.5 to 2 eV in our tests of three dioxides.", "With spin–orbit coupling a gap in r²SCAN is usually too narrow, so it needn't be nearer the real one than the gap without.", "r²SCAN can choose the wrong magnetic order, or give one to a crystal that really has none."], "caution": "Some of these results are doubtful; see the notes after them.", "values": {"refractive_index_at_long_wavelengths": 2.01, "electronic_permittivity": 4.04, "refractive_index_at_589_nm": 2.06, "refractive_index_at_589_nm_by_polarisation": {"along a": 2.04, "along b": 2.05, "along c": 2.09}, "birefringence_at_long_wavelengths": 0.042, "birefringence_at_589_nm": 0.056, "abbe_number": 25, "onset_of_direct_absorption_at_1_per_μm_eV": 3.48, "onset_above_band_gap_eV": 0.52, "onset_of_direct_absorption_at_10_per_μm_eV": 3.9, "direct_absorption_at_589_nm_per_μm": 0, "efficiency_of_an_ideal_solar_cell_0.5_μm_thick_by_direct_absorption_percent": 1.1}, "structure": {"cell": {"a": 8.621, "b": 8.673, "c": 4.452}, "sites": [["Ba", "2a", 0, 0, 0], ["Sr", "2b", 0.5, 0, 0], ["Np", "4f", 0.25, 0.25, 0.5], ["O", "4e", 0.25, 0.25, 0], ["O", "4h", 0.3193, 0, 0.5], ["O", "4j", 0, 0.1865, 0.5]], "relaxed_in": "r²SCAN", "starting_structure": "a calculated one, made by putting other elements into a structure from the Materials Project or the Crystallography Open Database and relaxing it with the learned potential PET-OMat"}, "ground_state": {"method": "r²SCAN", "program": "dft", "energy_above_hull_meV_per_atom": 49, "magnetic_order": "antiferromagnetic", "kind_of_order_is_decided_in_this_method": false}, "notes_on_the_results": {"notes": ["Every transition is moved up by 1.95 eV, which makes the least direct gap 3.31 eV, as in HSE06. The band gap in HSE06 is 2.96 eV, and without phonons nothing is absorbed between the two.", "The transition across r²SCAN's least direct gap is forbidden or nearly so: its Kane energy 2|p|²/m is under 0.01 eV. No transition at that point up to 3.0 eV higher has a mean Kane energy of 1 eV.", "Some polarisation reaches 1 per μm at 3.46 eV, and at 3.65 eV all of them do, a spread of 0.19 eV. By axis, it is first reached at 3.65 eV along a, 3.57 eV along b and 3.46 eV along c.", "Up to 10 eV, the mean ε₂, smoothed by 0.1 eV, has peaks of 1.6 at 4.0 eV, 1.1 at 4.7 eV, 1.0 at 5.5 eV and 5.5 at 8.3 eV.", "Sunlight (AM1.5G) offers 2.1 mA/cm² above the band gap of 2.96 eV, of which a film 500 nm thick on a mirror, with no reflection at its front, absorbs 0.4 by direct transitions. With only the radiative loss of a perfect absorber with that gap, a film's efficiency would be 1.1%. With so indirect a gap a real film also absorbs with a phonon's help, as silicon does, and could be far more efficient. That is as uncertain as the absorption near the edge.", "The shift exceeds the gap that it corrects, so the strength of the absorption near the edge is uncertain. Where that absorption is strong, the index is uncertain too, even at long wavelengths. In a magnet one shift for all transitions is crude, and those within an ion's own shell, which colour many such crystals, are missing. With Np, spin–orbit coupling could lower the edge by anything from almost nothing to about 1.2 eV, and no value from this spectrum is corrected for that. If p, d or f levels of Np form a band edge, spin–orbit coupling mixes them, which can brighten a weak or forbidden transition, though not one that parity forbids, and can shrink the spread between polarisations. r²SCAN misplaces the f levels of Np, so the transitions from or to them are unreliable.", "The remaining notes are on the crystal's structure and ground state.", "Its orders lie further apart than couplings of spins could put them, mostly by their fillings of the 5f orbitals, so the order is in doubt."]}, "run_times": {"this_property": ["HSE06 single point with band energies (20 atoms, 45 k-points, bands at 8 k-points, spin-polarised): 7.7 min on 16 vCPUs (AMD EPYC).", "HSE06 single point with band energies (20 atoms, 45 k-points, bands at 8 k-points, spin-polarised): 6.0 min on 32 vCPUs (Intel Xeon).", "PBEsol+U single point, 2 runs (20 atoms, 8 k-points, spin-polarised): 30 to 74 s each on 4 vCPUs (Intel Xeon).", "PBEsol+U search for the lowest filling of the orbitals (20 atoms, 8 k-points, spin-polarised, light settings): 2.2 min on 4 vCPUs (AMD EPYC).", "r²SCAN single point with independent-particle optics, 2 runs (20 atoms, 108 k-points, spin-polarised): 41 s (1 k-point for the optics, 95 empty bands) and 21 min (136 empty bands, k·p interpolation between the k-points) on 16 vCPUs (Intel Xeon).", "Together these used 11 vCPU-hours."]}}